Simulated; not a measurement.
{"formula": "Mo2C", "space_group": "Pbcn", "property": "pair of antisites", "of": {"defect": "C and Mo on each other's sites", "ends_as": "another defect, in which an exchanged atom lies far from the site that it was given", "charge": 0}, "method": {"name": "r²SCAN supercell, relaxed in a fixed cell", "program": "dft", "known_error": "It wasn't checked against measurement; in seven tests a larger cell changed it by up to 0.34 eV, and may change it by more where the two atoms aren't neighbours or leave their sites."}, "notes": ["Two nearby atoms of unlike elements, from among C and Mo, were exchanged in a supercell of 48 atoms that repeats every 9.3 Å, and all atoms were relaxed in the fixed cell."], "caution": "Some of these results are doubtful; see the notes after them.", "structure": {"cell": {"a": 4.722, "b": 6.056, "c": 5.209}, "sites": [["Mo", "8d", 0.2455, 0.1223, 0.0794], ["C", "4c", 0, 0.3776, 0.25]], "relaxed_in": "r²SCAN", "starting_structure": "a calculated one from the Materials Project"}, "values": {"energy_to_exchange_two_nearby_atoms_eV": 9.5}, "ground_state": {"method": "r²SCAN", "program": "dft", "energy_above_hull_meV_per_atom": 0, "magnetic_order": "none"}, "notes_on_the_results": {"notes": ["The cheapest pair that stays exchanged is C–Mo (3.92 Å), whose exchange takes 9.50 eV.", "The exchanged Mo ends 1.3 Å and the exchanged C ends 1.6 Å from the site that it was given, so the energy is that of what the swap turns into, and not of a plain pair of antisites. The distances that shorten by 0.4 Å or more, to under 3.6 Å, are 2 Mo–Mo from 3.95 to 2.87 Å, 2 C–Mo from 2.96 to 2.18 Å, 1 C–C from 2.10 to 1.43 Å, 1 C–Mo from 2.87 to 2.20 Å, 1 C–Mo from 3.03 to 2.25 Å, 1 C–Mo from 4.23 to 2.80 Å and 16 more, which may include new bonds. Besides, 1 C and 1 Mo move by 1.3 to 1.6 Å.", "A learned potential (PET-OMat) gave DFT its first guess, and looked for other minima only for other pairs. C–Mo (2.09 Å), C–Mo (2.13 Å), C–Mo (3.69 Å), C–Mo (3.67 Å) and C–Mo (3.98 Å) don't count, since on relaxing one of the two atoms goes back to its own site, or to another site of its element, or a like atom takes the site that it left. The relaxation kept any symmetry that the pair has, which may be all that stops its atoms from going back."]}, "run_times": {"this_property": ["The learned potential PET-OMat, relaxations of a supercell with an antisite pair, 2 runs (48 atoms): 30 s (2 defect positions) and 83 s (4 defect positions) on 16 vCPUs.", "r²SCAN relaxation in a fixed cell, 8 runs (48 atoms, 3×3×3 k-mesh): from 3.3 min (7 steps) to 18 min (42 steps) on 16 vCPUs, summing to 76 min.", "r²SCAN single point, 16 runs: from 12 s (12 atoms, 1,024 k-points) to 5.2 min (48 atoms, 3×3×3 k-mesh, spin-polarised) on 16 vCPUs, summing to 37 min.", "r²SCAN single point (12 atoms, 108 k-points): 4 s on 4 vCPUs (AMD EPYC).", "Together these used 31 vCPU-hours.", "Its runs, timed or not, include those on the perfect crystal."]}}